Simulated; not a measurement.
{"formula": "Y4PdGa", "space_group": "C2/c", "property": "orbital make-up of the electronic states", "method": {"name": "r²SCAN, with Löwdin's projections of the states", "program": "our DFT code", "known_error": "In our tests on 61 crystals, our DFT code and VASP agreed within 0.05 eV on a centre and 1 point on a share nine times in ten, but another choice of orbitals often changes a share by 10 to 60% of itself, and typically moves a centre by 0.1 eV, or by 0.3 for an early metal's d and 0.7 for a metal's p."}, "notes": ["Our DFT code projects the states on free atoms' orbitals, made orthogonal by Löwdin's method, and our own script averages over energy, so counts and shares are approximate.", "A shell's centre is the mean energy of the middle 80% of its filled states, over all its element's atoms, and its marks are the means around their 10% and 90% points. Its count includes its share of the bonds, so a formally empty shell has one too.", "Energies are from the Fermi level, and states are counted down to −12 eV, or −17 for Y 4d, Ga 4s and Ga 4p. A shell may have gaps between its marks, so its centre is a mean and needn't be a level. Weight in a distant band can pull a mark far out, and the centre too.", "Densities of states are of both spins, and are converged to about 5%, except beside narrow peaks and in dips. Those at the Fermi level are averaged over about 0.1 eV, so beside a steep edge they take in its tail.", "The rest of the states lies in shells that aren't named, such as most elements' outer s, or in no orbital, as between the atoms. Most metals' empty p shells aren't projected on, so their neighbours' counts and shares take in part of that weight.", "The d shell of Y is wide enough to take in part of the neighbours' states, so its weight in the filled states and at the Fermi level can be too high."], "caution": "The crystal's structure or ground state is in some doubt; see the notes after the results.", "structure": {"cell": {"a": 8.974, "b": 13.585, "c": 6.305, "beta": 122.51}, "sites": [["Y", "8f", 0.1256, 0.1864, 0.0958], ["Y", "8f", 0.2055, 0.4357, 0.2903], ["Pd", "4e", 0, 1.0014, 0.25], ["Ga", "4e", 0, 0.6291, 0.25]], "relaxed_in": "r²SCAN", "starting_structure": "a calculated one from the Alexandria database"}, "values": {"filled_shells": {"Y 4d": {"electrons_per_atom": 2.0, "centre_eV": -1.45, "lower_mark_eV": -4.3, "upper_mark_eV": -0.2}, "Pd 4d": {"electrons_per_atom": 9.2, "centre_eV": -3.74, "lower_mark_eV": -4.2, "upper_mark_eV": -2.9}, "Ga 4s": {"electrons_per_atom": 1.2, "centre_eV": -6.23, "lower_mark_eV": -6.7, "upper_mark_eV": -4.1}, "Ga 4p": {"electrons_per_atom": 2.6, "centre_eV": -1.56, "lower_mark_eV": -3.1, "upper_mark_eV": -0.5}}, "states_at_the_fermi_level_per_eV_per_atom": 0.93, "mean_states_per_eV_per_atom_in_ranges_from_the_fermi_level": {"−1.5 to 0 eV": 0.82, "−0.3 to 0 eV": 0.95, "0 to 0.3 eV": 0.91, "0 to 1.5 eV": 1.02}, "shares_at_the_fermi_level_percent": {"Y 4d": 73, "Ga 4p": 7, "Pd 4d": 3, "Ga 4s": 1, "the rest": 16}, "states_at_the_fermi_level_per_eV_per_atom_of_its_element": {"Y 4d": 1.03, "Pd 4d": 0.16, "Ga 4s": 0.033, "Ga 4p": 0.41}}, "ground_state": {"method": "r²SCAN", "program": "our DFT code", "energy_above_hull_meV_per_atom": 95, "magnetic_order": "ferromagnetic"}, "notes_on_the_results": {"notes": ["Within 1.5 eV of the Fermi level the density of states, per eV and atom and averaged over about 0.1 eV, is highest (1.26) at +0.60 eV. Within 1.5 eV of the Fermi level it is lowest (0.56) at the lower end of that range.", "The remaining notes are on the crystal's structure and ground state.", "DFT often gives a metal weak moments that the real one lacks, so this one's may not be real."]}, "run_times": {"this_property": ["Our DFT code, r²SCAN single point with density of states, with its SCF unconverged (12 atoms, 7×7×7 k-mesh, 12×12×12 k-mesh for the density of states, spin-polarised): 3.2 min on 16 vCPUs (AMD EPYC).", "Our DFT code, r²SCAN single point with density of states (12 atoms, 7×7×7 k-mesh, 12×12×12 k-mesh for the density of states, spin-polarised): 4.1 min on 32 vCPUs (AMD EPYC).", "Together these used 3.1 vCPU-hours."]}}